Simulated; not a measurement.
{"material": "amorphous SiO₂/largely crystalline HfO₂ with an oxide layer of 75% Ge and 25% Y", "family": "dipole layers between amorphous silica and largely crystalline hafnia", "design": {"dopant": "Ge", "codopant": "Y", "share": 25}, "added_cations_1e14_per_cm2": {"Ge": 5.44, "Y": 1.81}, "method": "Learned potentials made this structure. NEP89 quenched the two films, and PET-MAD relaxed them, and then, with every mass set to 25 u, melted the middle of the stack at 5000 K, held it at 3200 K for 4.5 ps, cooled it to 1400 K in 9 ps and then to 100 K, and relaxed it. r²SCAN at 500 eV (PAW, Γ point, dipole correction) then relaxed it for up to 12 steps, towards 0.12 eV/Å. Atoms tagged 0 stayed where the potentials put them, and those tagged 2 moved as one body. The undoped stacks' and crystalline oxides' values were calculated beforehand in the DFT code, with the same PAW files. A threshold shift is the vacuum step of a blank, which is the same stack with a layer of HfO₂, less this stack's.", "check_against_measurements": "This method missed its check: for six elements, differences between mean shifts were 0.32 V off, where 0.25 was allowed and predicting no change gives 0.44. That supports a large change's direction, and not its size. The other quantities are unchecked. No measured shift was compared for Ge. Measured with Y alone, in other stacks: −0.14 V for 0.1 nm of its oxide, and −0.22 V for 0.7 nm (Zheng et al., IEEE Transactions on Electron Devices, 2022).", "limits": "There is no silicon channel, gate metal or fixed charge, and the layer was put at the interface by hand. The potentials have no explicit long-range electrostatics. PET-MAD's energies favour large dipoles more than r²SCAN's do, so it probably exaggerates differences between layers. The slab's free faces can set its gap. The melt's height is fixed by an assumed volume for each oxide, which the added thickness mostly repeats.", "note": "This is one small glass. Its step scatters from glass to glass by 0.6 to 1.2 V, depending on the layer, so only the mean of many is a prediction. A state's shares are as the DFT code divides it among the atoms, and another division would give other shares.", "zero_of_the_shifts": "The blank only adds HfO₂ to HfO₂, which should shift nothing, yet its vacuum step lies 0.26 ± 0.05 V from that of the stack with no layer, for an unknown cause. So the zero of these shifts is unsure by about that much, and those from the blank were mostly more negative than the measured ones. This layer's mean shift is negative from the blank and positive from the stack with no layer, so the calculation doesn't show which way it moves a threshold.", "threshold_shift_of_all_cells_V": {"mean": -0.084, "standard_error": 0.071, "cells": 126, "mean_from_the_stack_with_no_layer": 0.177}, "r2SCAN": {"vacuum_step_hafnia_less_silica_eV": -2.489, "slab_gap_eV": 3.238, "highest_filled_state_shares": {"O": 0.95, "Si": 0.04, "Hf": 0.0, "Ge": 0.0, "Y": 0.01}, "lowest_empty_state_shares": {"O": 0.51, "Si": 0.01, "Hf": 0.26, "Ge": 0.22, "Y": 0.01}, "threshold_shift_V": 1.071, "largest_force_left_eV_per_angstrom": 0.057, "dopants": {"Ge": {"effective_coordination_number": 4.2, "oxygen_bond_angstrom": 1.778, "share_of_its_oxygens_on_Si": 0.35, "share_of_its_oxygens_on_Hf": 0.61}, "Y": {"effective_coordination_number": 4.74, "oxygen_bond_angstrom": 2.21, "share_of_its_oxygens_on_Si": 0.6, "share_of_its_oxygens_on_Hf": 0.4}}, "Si_O_Si_bridges": 41, "oxygens_on_one_Si": 14, "O_O_bonds": 0}, "structure_from_the_learned_potentials": {"cell_angstrom": [10.5, 10.5, 29.0], "elements": "O O O O O O Si O O O O O Si Si O O Si O O Si O O Si Si O O O Si O Si Si O O O O O Si O O O Si O O Si Si Si O Si Si Si Si Si O O Si Si O O O O O Si O O Si O O O O O O O Hf O Hf Hf O Hf Hf Hf O Hf O O O O O O O Hf Hf O Hf Hf O O O O Hf O O O Hf O O O O Hf O O O O O Hf O O O Hf Hf Hf O Hf O O O Hf Hf O O O O O O O O O O Hf Hf O O O Hf O O Ge O Ge O O O O O Ge Ge Y O O O O Ge Y O O Ge O O", "tags": "11011101000011110100001111110101011001101010001011111001111110011000000121112121222212212121211121221121211211122111211112222122112212222121112211111111111111111111111", "positions_angstrom": [[7.975, 2.511, 9.274], [1.635, 9.781, 16.642], [5.738, 10.232, 6.224], [9.333, 0.313, 16.096], [3.314, 3.176, 12.044], [4.204, 0.73, 10.792], [6.43, 6.566, 7.452], [0.365, 7.362, 12.336], [1.25, 0.537, 7.337], [0.655, 1.933, 5.217], [3.642, 8.702, 6.662], [6.142, 5.999, 8.974], [2.347, 3.425, 13.229], [5.102, 6.806, 9.951], [10.075, 1.244, 8.941], [7.176, 7.723, 12.807], [0.728, 7.141, 7.853], [4.603, 2.757, 9.129], [9.621, 7.134, 5.306], [8.644, 1.46, 8.191], [10.139, 5.967, 7.61], [3.02, 0.403, 5.544], [6.076, 7.284, 13.887], [9.868, 3.338, 13.126], [6.215, 10.115, 12.107], [9.215, 3.616, 11.667], [0.319, 9.598, 11.125], [0.75, 7.84, 13.833], [0.461, 9.756, 5.111], [6.895, 8.749, 11.565], [0.999, 1.764, 8.374], [4.609, 5.775, 11.016], [2.16, 6.698, 7.201], [0.843, 7.44, 9.505], [6.797, 2.699, 11.609], [4.944, 6.432, 6.738], [1.363, 0.512, 5.72], [9.019, 1.139, 11.232], [8.929, 10.076, 13.178], [7.773, 0.113, 7.965], [3.794, 1.418, 9.328], [8.379, 9.39, 5.795], [2.844, 2.971, 14.816], [7.14, 9.61, 6.852], [4.124, 10.233, 6.601], [3.674, 7.267, 7.373], [0.883, 2.792, 12.964], [10.28, 2.947, 6.201], [0.993, 8.108, 10.976], [9.336, 10.13, 11.598], [3.385, 8.167, 12.781], [8.204, 2.51, 10.918], [3.786, 9.718, 13.002], [0.056, 8.493, 7.258], [9.87, 8.713, 5.805], [4.762, 0.303, 12.239], [2.399, 7.837, 14.068], [2.591, 8.079, 11.382], [6.495, 5.793, 14.43], [8.309, 9.087, 10.878], [8.998, 2.316, 14.035], [9.252, 5.818, 6.254], [8.962, 2.128, 6.739], [5.852, 8.116, 10.539], [10.258, 5.396, 15.458], [9.746, 4.379, 5.61], [3.961, 7.389, 8.968], [6.796, 8.162, 7.515], [7.65, 5.815, 6.66], [4.055, 0.388, 8.095], [0.745, 3.134, 7.517], [2.186, 1.768, 9.438], [5.136, 6.7, 22.358], [6.868, 1.877, 18.466], [5.108, 0.594, 18.459], [8.544, 5.67, 18.34], [5.136, 2.816, 23.832], [6.887, 8.465, 19.83], [3.386, 4.112, 23.462], [1.637, 0.386, 18.383], [1.636, 2.816, 23.834], [6.888, 9.363, 23.459], [10.386, 0.333, 22.073], [6.886, 2.862, 21.877], [5.145, 7.803, 17.306], [5.139, 8.068, 23.83], [5.136, 0.008, 23.884], [3.522, 9.786, 18.226], [3.384, 2.861, 21.877], [1.493, 5.698, 18.649], [3.386, 9.362, 23.459], [8.516, 9.599, 19.952], [6.884, 4.112, 23.462], [10.447, 3.0, 19.813], [5.212, 9.608, 19.952], [1.662, 4.244, 20.121], [3.386, 0.334, 22.07], [4.179, 5.396, 15.944], [8.634, 6.698, 22.36], [10.39, 8.113, 21.873], [1.606, 9.492, 19.865], [8.804, 1.695, 20.228], [10.387, 9.36, 23.461], [1.621, 1.718, 20.209], [3.388, 5.585, 22.073], [10.265, 4.631, 18.65], [5.157, 1.806, 20.237], [1.636, 6.698, 22.357], [3.23, 4.623, 18.254], [7.986, 4.158, 19.581], [4.711, 0.503, 16.252], [8.637, 8.067, 23.831], [8.636, 0.009, 23.889], [8.657, 0.635, 18.497], [5.24, 4.225, 19.668], [5.894, 3.067, 15.437], [10.387, 2.86, 21.88], [10.214, 8.948, 16.288], [10.296, 8.33, 19.764], [3.352, 3.152, 19.759], [3.005, 7.135, 18.173], [5.138, 1.449, 22.359], [3.388, 8.111, 21.875], [1.636, 5.258, 23.885], [5.136, 5.258, 23.886], [4.796, 5.931, 18.307], [1.636, 1.448, 22.361], [8.638, 2.818, 23.834], [8.714, 6.933, 20.22], [7.316, 7.321, 18.228], [8.633, 5.258, 23.888], [6.885, 5.584, 22.072], [1.546, 6.981, 20.245], [6.89, 8.113, 21.874], [1.636, 8.067, 23.828], [6.889, 0.336, 22.072], [1.637, 0.008, 23.887], [3.372, 8.415, 19.75], [10.385, 4.112, 23.464], [6.861, 9.852, 17.867], [5.061, 6.98, 20.08], [1.218, 5.026, 16.312], [8.638, 1.45, 22.363], [10.384, 5.584, 22.074], [9.014, 5.277, 16.426], [6.618, 3.078, 19.874], [9.992, 4.669, 14.063], [6.776, 8.365, 16.733], [6.996, 0.525, 14.947], [2.257, 5.054, 13.693], [3.343, 1.765, 18.305], [4.83, 1.461, 13.383], [10.448, 1.744, 18.22], [8.662, 0.681, 14.499], [5.526, 1.419, 14.972], [3.609, 8.99, 16.117], [4.642, 7.243, 13.14], [0.118, 6.958, 15.076], [5.851, 8.379, 15.087], [10.412, 7.158, 18.074], [2.688, 4.643, 15.359], [5.038, 3.707, 10.952], [8.356, 8.242, 16.049], [10.194, 9.751, 18.239], [5.872, 4.753, 15.666], [6.426, 5.114, 17.286], [0.353, 9.266, 14.405]]}, "structure_after_r2SCAN": {"cell_angstrom": [10.5, 10.5, 29.0], "elements": "O O O O O O Si O O O O O Si Si O O Si O O Si O O Si Si O O O Si O Si Si O O O O O Si O O O Si O O Si Si Si O Si Si Si Si Si O O Si Si O O O O O Si O O Si O O O O O O O Hf O Hf Hf O Hf Hf Hf O Hf O O O O O O O Hf Hf O Hf Hf O O O O Hf O O O Hf O O O O Hf O O O O O Hf O O O Hf Hf Hf O Hf O O O Hf Hf O O O O O O O O O O Hf Hf O O O Hf O O Ge O Ge O O O O O Ge Ge Y O O O O Ge Y O O Ge O O", "tags": "11011101000011110100001111110101011001101010001011111001111110011000000121112121222212212121211121221121211211122111211112222122112212222121112211111111111111111111111", "positions_angstrom": [[7.929, 2.491, 9.254], [1.404, 9.724, 16.563], [5.738, 10.232, 6.224], [9.135, 0.223, 16.032], [3.201, 3.141, 12.012], [4.105, 0.619, 10.783], [6.43, 6.566, 7.452], [0.271, 7.257, 12.288], [1.25, 0.537, 7.337], [0.655, 1.933, 5.217], [3.642, 8.702, 6.662], [6.142, 5.999, 8.974], [2.22, 3.343, 13.19], [5.078, 6.766, 9.941], [10.072, 1.26, 8.948], [7.072, 7.657, 12.795], [0.728, 7.141, 7.853], [4.598, 2.706, 9.197], [9.621, 7.134, 5.306], [8.644, 1.46, 8.191], [10.139, 5.967, 7.61], [3.02, 0.403, 5.544], [5.94, 7.234, 13.842], [9.758, 3.245, 13.075], [6.124, 10.058, 12.132], [9.141, 3.549, 11.614], [0.228, 9.535, 11.145], [0.617, 7.74, 13.789], [0.461, 9.756, 5.111], [6.815, 8.708, 11.567], [0.999, 1.764, 8.374], [4.581, 5.729, 10.998], [2.16, 6.698, 7.201], [0.802, 7.408, 9.497], [6.734, 2.609, 11.612], [4.944, 6.432, 6.738], [1.363, 0.512, 5.72], [8.938, 1.073, 11.192], [8.777, 10.011, 13.141], [7.773, 0.113, 7.965], [3.765, 1.377, 9.341], [8.379, 9.39, 5.795], [2.719, 2.88, 14.782], [7.14, 9.61, 6.852], [4.124, 10.233, 6.601], [3.674, 7.267, 7.373], [0.767, 2.682, 12.944], [10.28, 2.947, 6.201], [0.908, 8.055, 10.964], [9.238, 10.068, 11.574], [3.272, 8.1, 12.777], [8.127, 2.447, 10.888], [3.696, 9.641, 13.039], [0.056, 8.493, 7.258], [9.87, 8.713, 5.805], [4.659, 0.219, 12.227], [2.265, 7.762, 14.052], [2.496, 8.046, 11.381], [6.349, 5.751, 14.405], [8.22, 9.022, 10.855], [8.87, 2.251, 13.997], [9.252, 5.818, 6.254], [8.962, 2.128, 6.739], [5.764, 8.092, 10.552], [10.08, 5.304, 15.385], [9.746, 4.379, 5.61], [3.961, 7.389, 8.968], [6.796, 8.162, 7.515], [7.65, 5.815, 6.66], [4.055, 0.388, 8.095], [0.745, 3.134, 7.517], [2.171, 1.752, 9.445], [4.855, 6.64, 22.242], [6.603, 1.821, 18.368], [4.847, 0.542, 18.362], [8.271, 5.591, 18.215], [4.854, 2.756, 23.715], [6.619, 8.4, 19.718], [3.104, 4.052, 23.345], [1.37, 0.334, 18.277], [1.355, 2.757, 23.718], [6.606, 9.303, 23.343], [10.105, 0.273, 21.957], [6.604, 2.802, 21.761], [4.907, 7.745, 17.207], [4.857, 8.008, 23.713], [4.854, -0.052, 23.767], [3.271, 9.735, 18.125], [3.102, 2.801, 21.76], [1.239, 5.634, 18.553], [3.105, 9.303, 23.343], [8.247, 9.524, 19.841], [6.602, 4.052, 23.345], [10.15, 2.948, 19.692], [4.957, 9.55, 19.851], [1.388, 4.174, 20.009], [3.105, 0.274, 21.953], [4.007, 5.304, 15.905], [8.352, 6.638, 22.243], [10.108, 8.053, 21.757], [1.352, 9.428, 19.756], [8.53, 1.617, 20.115], [10.105, 9.3, 23.344], [1.339, 1.66, 20.102], [3.106, 5.525, 21.956], [10.002, 4.594, 18.554], [4.87, 1.749, 20.128], [1.354, 6.638, 22.241], [2.982, 4.566, 18.167], [7.764, 4.067, 19.49], [4.504, 0.482, 16.176], [8.355, 8.007, 23.714], [8.354, -0.051, 23.772], [8.4, 0.559, 18.37], [4.994, 4.163, 19.553], [5.782, 3.024, 15.336], [10.105, 2.8, 21.763], [10.009, 8.846, 16.208], [10.031, 8.265, 19.651], [3.081, 3.091, 19.645], [2.752, 7.072, 18.073], [4.856, 1.389, 22.242], [3.106, 8.052, 21.758], [1.354, 5.198, 23.768], [4.854, 5.198, 23.77], [4.553, 5.874, 18.201], [1.354, 1.388, 22.245], [8.356, 2.758, 23.718], [8.453, 6.86, 20.109], [7.082, 7.267, 18.125], [8.351, 5.198, 23.771], [6.603, 5.524, 21.955], [1.269, 6.918, 20.14], [6.608, 8.053, 21.758], [1.354, 8.007, 23.712], [6.607, 0.276, 21.955], [1.355, -0.052, 23.77], [3.114, 8.362, 19.628], [10.104, 4.052, 23.347], [6.61, 9.801, 17.758], [4.795, 6.918, 19.978], [1.018, 4.908, 16.253], [8.356, 1.39, 22.246], [10.102, 5.525, 21.957], [8.809, 5.196, 16.319], [6.366, 3.018, 19.764], [9.86, 4.592, 13.984], [6.553, 8.319, 16.641], [6.825, 0.482, 14.913], [2.111, 4.967, 13.67], [3.07, 1.711, 18.196], [4.687, 1.422, 13.323], [10.178, 1.699, 18.109], [8.486, 0.626, 14.439], [5.36, 1.377, 14.914], [3.386, 8.974, 16.007], [4.507, 7.148, 13.107], [-0.033, 6.861, 15.024], [5.672, 8.35, 15.008], [10.184, 7.116, 17.949], [2.515, 4.541, 15.331], [4.984, 3.662, 11.002], [8.145, 8.164, 15.978], [9.948, 9.694, 18.154], [5.709, 4.696, 15.609], [6.237, 5.044, 17.24], [0.189, 9.159, 14.341]]}, "run_times": ["melt and quench of 2 cells with the learned potential PET-MAD, 64 runs (167 atoms): 2,322 to 6,673 s each on 4 vCPUs (AMD EPYC, Intel Xeon).", "r²SCAN relaxation, 127 runs (167 atoms): 107 to 737 s each on 16 vCPUs (AMD EPYC, Intel Xeon).", "HSE06 single point, 4 runs (167 atoms): 471 to 529 s each on 16 vCPUs (AMD EPYC)."]}